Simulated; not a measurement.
{"formula": "Na3ScCr2S6", "space_group": "C2/m", "property": "effective masses", "method": {"name": "r²SCAN without spin–orbit coupling or phonons, as the bare bands' conductivity masses, averaged over each edge's carriers at 300 K", "program": "The DFT code and BoltzTraP2 26.3.1"}, "notes": ["A carrier's mass is the harmonic mean over directions.", "The distance to the next band is the least at one k-point, among the states within 0.1 eV of the edge.", "The moments are held in their order, which a real crystal may have lost at 300 K. Another order, even of nearly the same energy, can halve or double a heavy mass.", "Values are capped at 50 mₑ. A heavier mass is only rough, and the interpolation's noise can make it far too light.", "The remaining notes are on the crystal's structure and ground state.", "r²SCAN can choose the wrong magnetic order, or give one to a crystal that really has none."], "caution": "Some of these results are doubtful; see the notes after them.", "values": {"electron_mass_mₑ": 4.9, "electron_masses_by_direction_mₑ": {"along a": 3.2, "along b": 3.5, "normal to the ab plane": "over 50"}, "electron_density_of_states_mass_mₑ": 13, "effective_density_of_conduction_states_at_300_K_per_cm3": 1.2e+21, "distance_to_the_next_conduction_band_of_its_spin_eV": 0.01, "hole_mass_mₑ": 6.9, "hole_masses_by_direction_mₑ": {"along b": 4.6, "along a": 4.7, "normal to the ab plane": "over 50"}, "hole_density_of_states_mass_mₑ": 10, "effective_density_of_valence_states_at_300_K_per_cm3": 7.9e+20, "distance_to_the_next_valence_band_of_its_spin_eV": 0.0}, "structure": {"cell": {"a": 6.28, "b": 10.877, "c": 6.856, "beta": 107.83}, "sites": [["Na", "2a", 0, 0, 0], ["Na", "4g", 0, 0.336, 0], ["Sc", "2d", 0, 0.5, 0.5], ["Cr", "4h", 0, 0.1669, 0.5], ["S", "4i", 0.2208, 0, 0.7073], ["S", "8j", 0.2434, 0.3258, 0.707]], "relaxed_in": "r²SCAN", "starting_structure": "a calculated one from the Alexandria database"}, "ground_state": {"method": "r²SCAN", "program": "dft", "energy_above_hull_meV_per_atom": 16, "magnetic_order": "antiferromagnetic", "kind_of_order_is_decided_in_this_method": false}, "notes_on_the_results": {"notes": ["Electrons: 3.16 mₑ along a, 3.53 along b and 94 normal to the ab plane, with a harmonic mean of 4.92. Their density-of-states mass, with all bands and valleys, is 13.3 mₑ. At the edge's own wavevector, the next band of its spin lies 0.21 eV higher. Among the states within 0.1 eV of the edge, that vertical distance falls to about 0.01 eV.", "Holes: 4.62 mₑ along b, 4.69 along a and 200 normal to the ab plane, with a harmonic mean of 6.90. Their density-of-states mass, with all bands and valleys, is 9.97 mₑ. At the edge's own wavevector, the next band of its spin lies 0.01 eV lower. Among the states within 0.1 eV of the edge, that vertical distance falls to zero.", "The magnetic cell is twice as large as the crystal's primitive cell. That folds the bands, so the next band can be the same one, brought from another wavevector.", "A check of the slopes at some points suggests that the interpolation makes the electrons about 7% too light.", "The remaining notes are on the crystal's structure and ground state.", "The magnetic order is undecided, since the lowest states are too close to rank with confidence.", "The gap depends on the order: in r²SCAN and on the same k-points, another state, with a net moment of 6.0 μB per formula unit, has a gap that is 0.12 eV narrower.", "Without a U, the gap in r²SCAN of a compound with moments on an open d shell can be several times too narrow."], "on_the_method": {"known_error": "We have no test on magnets or on bands as narrow as its electrons' and holes', whose masses depend strongly on the functional, and whose real carriers often hop as small polarons."}}, "run_times": {"this_property": ["r²SCAN single point with band energies, 6 runs (24 atoms, 96 k-points, spin-polarised): from 20 s (bands at 1 k-point) to 3.0 min (bands at 320 k-points) on 16 vCPUs, summing to 9.5 min.", "BoltzTraP2, band interpolation and Boltzmann transport (24 atoms, 22 bands, 554 irreducible k-points): 11 s on 4 vCPUs (AMD EPYC).", "Together these used 2.5 vCPU-hours."]}}